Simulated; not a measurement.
{"formula": "Ca2RhN2", "space_group": "C2/m", "property": "orbital make-up of the electronic states", "method": {"name": "r²SCAN, with Löwdin's projections of the states", "program": "our DFT code", "known_error": "In our tests on 61 crystals, our DFT code and VASP agreed within 0.05 eV on a centre and 1 point on a share nine times in ten, but another choice of orbitals often changes a share by 10 to 60% of itself, and typically moves a centre by 0.1 eV, or by 0.3 for an early metal's d and 0.7 for a metal's p."}, "notes": ["Our DFT code projects the states on free atoms' orbitals, made orthogonal by Löwdin's method, and our own script averages over energy, so counts and shares are approximate.", "A shell's centre is the mean energy of the middle 80% of its filled states, over all its element's atoms, and its marks are the means around their 10% and 90% points. Its count includes its share of the bonds, so a formally empty shell has one too.", "What a shell has below the lowest energy that is counted, as in the 2s bands of N, O and F, is left out, so its count can be short.", "Energies are from the Fermi level, and states are counted down to −12 eV. A shell may have gaps between its marks, so its centre is a mean and needn't be a level. Weight in a distant band can pull a mark far out, and the centre too.", "Densities of states are of both spins, and are converged to about 5%, except beside narrow peaks and in dips. Those at the Fermi level are averaged over about 0.1 eV, so beside a steep edge they take in its tail.", "The rest of the states lies in shells that aren't named, such as most elements' outer s, or in no orbital, as between the atoms. Most metals' empty p shells aren't projected on, so their neighbours' counts and shares take in part of that weight.", "The empty d shell of Ca is projected on for the shares, and not for the counts.", "The d shell of Ca is wide enough to take in part of the neighbours' states, so its weight at the Fermi level can be too high.", "The remaining notes are on the crystal's structure and ground state.", "r²SCAN can give a metal moments that are too large, or that the real one lacks, and can choose the wrong order."], "caution": "The crystal's structure or ground state is in some doubt; see the notes after the results.", "values": {"filled_shells": {"Rh 4d": {"electrons_per_atom": 7.8, "centre_eV": -3.17, "lower_mark_eV": -5.5, "upper_mark_eV": -0.7}, "N 2p": {"electrons_per_atom": 4.4, "centre_eV": -3.22, "lower_mark_eV": -5.5, "upper_mark_eV": -0.8}}, "states_at_the_fermi_level_per_eV_per_atom": 0.17, "mean_states_per_eV_per_atom_in_ranges_from_the_fermi_level": {"−1.5 to 0 eV": 0.49, "−0.3 to 0 eV": 0.21, "0 to 0.3 eV": 0.27, "0 to 1.5 eV": 0.33}, "shares_at_the_fermi_level_percent": {"Rh 4d": 43, "N 2p": 35, "Ca 3d": 16, "the rest": 6}, "states_at_the_fermi_level_per_eV_per_atom_of_its_element": {"Ca 3d": 0.071, "Rh 4d": 0.38, "N 2p": 0.15}}, "structure": {"cell": {"a": 10.948, "b": 4.93, "c": 6.781, "beta": 120.54}, "sites": [["Ca", "4i", 0.0386, 0, 0.2676], ["Ca", "4i", 0.3196, 0, 0.9007], ["Rh", "4i", 0.3667, 0, 0.3884], ["N", "4i", 0.1825, 0, 0.099], ["N", "4i", 0.4778, 0, 0.7146]], "relaxed_in": "r²SCAN", "starting_structure": "a calculated one from the Alexandria database"}, "ground_state": {"method": "r²SCAN", "program": "our DFT code", "energy_above_hull_meV_per_atom": 51, "magnetic_order": "antiferromagnetic"}, "notes_on_the_results": {"notes": ["Within 1.5 eV of the Fermi level the density of states, per eV and atom and averaged over about 0.1 eV, is highest (0.76) at −0.55 eV. It stays above half of that from −1.08 to −0.28 eV. Within 1.5 eV of the Fermi level it is lowest (0.16) at −0.05 eV.", "The remaining notes are on the crystal's structure and ground state.", "In its magnetic order, a distortion strains the crystal by up to 0.2%, which is averaged out in the structure that is given.", "The ground state's bands, in r²SCAN, touch or overlap only slightly, and that functional can close a real gap.", "The ground state leaves out spin–orbit coupling, which is strong on Rh, and can change or remove the moments, and with them the order and any gap."]}, "run_times": {"this_property": ["Our DFT code, r²SCAN single point with density of states, 2 runs (20 atoms, 180 k-points, 1,089-point k-mesh for the density of states, spin-polarised): 7.0 to 8.1 min each on 16 vCPUs (Intel Xeon).", "Of these, the runs added for the analysis of the shells (methods run: r²SCAN) used 1.9 vCPU-hours.", "Of these, the runs added for the analysis of the Fermi level (methods run: r²SCAN) used 2.2 vCPU-hours.", "A calculation may also rest on runs that weren't added for it."]}}